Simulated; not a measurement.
{"series": "A metal's adatom takes a ligand from the terrace and desorbs (the metal and its face: Ru on Ru(0001); the element that it takes: O; the atoms of that element that it already has: 1; its other ligands, which are O atoms: 0)", "what_changes": "the atoms of that element on the cell's terrace", "about": "These values are gathered from the members' own records, and the series may have further members that aren't given here. A pair of members is compared in the methods that have both. The methods disagree on it if two put it in opposite orders, each by more than any stated margin, and it's otherwise too close to tell if one is within that margin. Signs are counted likewise. A percentage is null where the mean size is within the margin. Agreement between methods doesn't show that they're right.", "quantities": [{"quantity": "the barrier to the ligand's uptake, from the lowest earlier minimum, in eV", "methods_and_checks": ["Plane-wave PAW DFT on slabs in the DFT code, with no zero-point terms. A learned potential proposed the structures, r²SCAN+rVV10 converged them, and any other method is a single point on those. This sort of step hasn't been checked against measurements. In a related check of 14 measured bonds of H, O, Cl and I atoms to metals, r²SCAN+rVV10 overbound by a mean 12% (28% in the four with a halogen), where RPBE erred by 5%. RPBE has no dispersion term, so can put a state that dispersion binds, as it does a large adsorbed molecule, far too high. The methods' agreement is therefore also counted without it. Each member's path starts from just one arrangement. So a difference of several tenths of an eV, or as much as a barrier itself, may only reflect the side from which the ligand comes, or a missed path."], "members": [{"member": "1", "note": "Its own record lists a doubt. Its saddle is very loose, or another motion's. The barrier's saddle is that of the approach across the terrace, with the new bond's atoms still 3.0 Å apart. Its path ends 0.18 eV above the lowest adsorbed product found. The new bond forms over another saddle than the barrier's, which r²SCAN+rVV10 puts at +0.61 eV from the surface before the step.", "r²SCAN+rVV10": 0.78, "rev-vdW-DF2": 0.79, "RPBE": 1.05}, {"member": "4", "note": "Its own record lists a doubt. It counts from a form of the surface 0.27 eV below the prepared one. Its path ends 0.80 eV above the lowest adsorbed product found.", "rev-vdW-DF2": 0.75, "RPBE": 0.77}, {"member": "9", "note": "Its own record lists a doubt. Its path ends 0.23 eV above the lowest adsorbed product found.", "r²SCAN+rVV10": 0.52, "rev-vdW-DF2": 0.48, "RPBE": 0.48}]}, {"quantity": "the reaction energy of the ligand's uptake, to the lowest adsorbed product found, in eV", "methods_and_checks": ["Plane-wave PAW DFT on slabs in the DFT code, with no zero-point terms. A learned potential proposed the structures, r²SCAN+rVV10 converged them, and any other method is a single point on those. This sort of step hasn't been checked against measurements. In a related check of 14 measured bonds of H, O, Cl and I atoms to metals, r²SCAN+rVV10 overbound by a mean 12% (28% in the four with a halogen), where RPBE erred by 5%. RPBE has no dispersion term, so can put a state that dispersion binds, as it does a large adsorbed molecule, far too high. The methods' agreement is therefore also counted without it."], "members": [{"member": "1", "note": "Its own record lists a doubt.", "r²SCAN+rVV10": 0.34, "rev-vdW-DF2": 0.35, "RPBE": 0.67}, {"member": "4", "note": "Its own record lists a doubt. It counts from a form of the surface 0.27 eV below the prepared one.", "r²SCAN+rVV10": -0.35, "rev-vdW-DF2": -0.27, "RPBE": 0.1}, {"member": "9", "note": "Its own record lists a doubt.", "r²SCAN+rVV10": -0.52, "rev-vdW-DF2": -0.51, "RPBE": -0.56}], "agreement": {"margin": 0.03, "all methods but RPBE": {"on_each_member's_sign": {"agree": 3, "disagree": 0}, "on_each_pair's_order": {"agree": 3, "disagree": 0}}, "all methods": {"on_each_member's_sign": {"agree": 2, "disagree": 1}, "on_each_pair's_order": {"agree": 3, "disagree": 0}}, "rev-vdW-DF2 against r²SCAN+rVV10": {"on_each_member's_sign": {"agree": 3, "disagree": 0}, "on_each_pair's_order": {"agree": 3, "disagree": 0}, "mean_difference": 0.0333, "mean_absolute_difference_as_percent_of_the_mean_size": 8.3, "mean_absolute_difference_in_changes_between_members_as_percent_of_their_mean_size": 8.1}, "RPBE against r²SCAN+rVV10": {"on_each_member's_sign": {"agree": 2, "disagree": 1}, "on_each_pair's_order": {"agree": 3, "disagree": 0}, "mean_difference": 0.247, "mean_absolute_difference_as_percent_of_the_mean_size": 67.8, "mean_absolute_difference_in_changes_between_members_as_percent_of_their_mean_size": 57.0}}}, {"quantity": "the desorption energy of the lowest adsorbed product found, in eV", "methods_and_checks": ["Plane-wave PAW DFT on slabs in the DFT code, with no zero-point terms. A learned potential proposed the structures, r²SCAN+rVV10 converged them, and any other method is a single point on those. This sort of step hasn't been checked against measurements. In a related check of 14 measured bonds of H, O, Cl and I atoms to metals, r²SCAN+rVV10 overbound by a mean 12% (28% in the four with a halogen), where RPBE erred by 5%. RPBE has no dispersion term, so can put a state that dispersion binds, as it does a large adsorbed molecule, far too high. The methods' agreement is therefore also counted without it."], "members": [{"member": "1", "note": "Its own record lists a doubt.", "r²SCAN+rVV10": 5.45, "rev-vdW-DF2": 4.97, "RPBE": 3.46}, {"member": "4", "note": "Its own record lists a doubt.", "r²SCAN+rVV10": 5.3, "rev-vdW-DF2": 4.85, "RPBE": 3.29}, {"member": "9", "note": "Its own record lists a doubt.", "r²SCAN+rVV10": 4.09, "rev-vdW-DF2": 3.8, "RPBE": 2.74}], "agreement": {"margin": 0.03, "all methods but RPBE": {"on_each_member's_sign": {"agree": 3, "disagree": 0}, "on_each_pair's_order": {"agree": 3, "disagree": 0}}, "all methods": {"on_each_member's_sign": {"agree": 3, "disagree": 0}, "on_each_pair's_order": {"agree": 3, "disagree": 0}}, "rev-vdW-DF2 against r²SCAN+rVV10": {"on_each_member's_sign": {"agree": 3, "disagree": 0}, "on_each_pair's_order": {"agree": 3, "disagree": 0}, "mean_difference": -0.407, "mean_absolute_difference_as_percent_of_the_mean_size": 8.2, "mean_absolute_difference_in_changes_between_members_as_percent_of_their_mean_size": 14.0}, "RPBE against r²SCAN+rVV10": {"on_each_member's_sign": {"agree": 3, "disagree": 0}, "on_each_pair's_order": {"agree": 3, "disagree": 0}, "mean_difference": -1.78, "mean_absolute_difference_as_percent_of_the_mean_size": 36.1, "mean_absolute_difference_in_changes_between_members_as_percent_of_their_mean_size": 48.5}}}, {"quantity": "the reaction energy, to the product in the gas, in eV", "methods_and_checks": ["Plane-wave PAW DFT on slabs in the DFT code, with no zero-point terms. A learned potential proposed the structures, r²SCAN+rVV10 converged them, and any other method is a single point on those. This sort of step hasn't been checked against measurements. In a related check of 14 measured bonds of H, O, Cl and I atoms to metals, r²SCAN+rVV10 overbound by a mean 12% (28% in the four with a halogen), where RPBE erred by 5%. RPBE has no dispersion term, so can put a state that dispersion binds, as it does a large adsorbed molecule, far too high. The methods' agreement is therefore also counted without it."], "members": [{"member": "1", "note": "Its own record lists a doubt.", "r²SCAN+rVV10": 5.79, "rev-vdW-DF2": 5.32, "RPBE": 4.13}, {"member": "4", "note": "Its own record lists a doubt. It counts from a form of the surface 0.27 eV below the prepared one.", "r²SCAN+rVV10": 4.95, "rev-vdW-DF2": 4.58, "RPBE": 3.39}, {"member": "9", "note": "Its own record lists a doubt.", "r²SCAN+rVV10": 3.58, "rev-vdW-DF2": 3.29, "RPBE": 2.17}], "agreement": {"margin": 0.03, "all methods but RPBE": {"on_each_member's_sign": {"agree": 3, "disagree": 0}, "on_each_pair's_order": {"agree": 3, "disagree": 0}}, "all methods": {"on_each_member's_sign": {"agree": 3, "disagree": 0}, "on_each_pair's_order": {"agree": 3, "disagree": 0}}, "rev-vdW-DF2 against r²SCAN+rVV10": {"on_each_member's_sign": {"agree": 3, "disagree": 0}, "on_each_pair's_order": {"agree": 3, "disagree": 0}, "mean_difference": -0.377, "mean_absolute_difference_as_percent_of_the_mean_size": 7.9, "mean_absolute_difference_in_changes_between_members_as_percent_of_their_mean_size": 8.1}, "RPBE against r²SCAN+rVV10": {"on_each_member's_sign": {"agree": 3, "disagree": 0}, "on_each_pair's_order": {"agree": 3, "disagree": 0}, "mean_difference": -1.54, "mean_absolute_difference_as_percent_of_the_mean_size": 32.3, "mean_absolute_difference_in_changes_between_members_as_percent_of_their_mean_size": 11.3}}}]}